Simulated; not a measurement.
{"material": "amorphous SiO₂/largely crystalline HfO₂ with an oxide layer of 50% Ce and 50% Sn", "family": "dipole layers between amorphous silica and largely crystalline hafnia", "design": {"dopant": "Sn", "codopant": "Ce", "share": 50}, "added_cations_1e14_per_cm2": {"Ce": 3.63, "Sn": 3.63}, "method": "Learned potentials made this structure. NEP89 quenched the two films, and PET-MAD relaxed them, and then, with every mass set to 25 u, melted the middle of the stack at 5000 K, held it at 3200 K for 4.5 ps, cooled it to 1400 K in 9 ps and then to 100 K, and relaxed it. r²SCAN at 500 eV (PAW, Γ point, dipole correction) then relaxed it for up to 12 steps, towards 0.12 eV/Å. Atoms tagged 0 stayed where the potentials put them, and those tagged 2 moved as one body. The undoped stacks' and crystalline oxides' values were calculated beforehand in the DFT code, with the same PAW files. A threshold shift is the vacuum step of a blank, which is the same stack with a layer of HfO₂, less this stack's.", "check_against_measurements": "This method missed its check: for six elements, differences between mean shifts were 0.32 V off, where 0.25 was allowed and predicting no change gives 0.44. That supports a large change's direction, and not its size. The other quantities are unchecked. No measured shift was compared for Ce. No measured shift was compared for Sn.", "limits": "There is no silicon channel, gate metal or fixed charge, and the layer was put at the interface by hand. The potentials have no explicit long-range electrostatics. PET-MAD's energies favour large dipoles more than r²SCAN's do, so it probably exaggerates differences between layers. The slab's free faces can set its gap. The melt's height is fixed by an assumed volume for each oxide, which the added thickness mostly repeats.", "note": "This is one small glass. Its step scatters from glass to glass by 0.6 to 1.2 V, depending on the layer, so only the mean of many is a prediction. A state's shares are as the DFT code divides it among the atoms, and another division would give other shares.", "zero_of_the_shifts": "The blank only adds HfO₂ to HfO₂, which should shift nothing, yet its vacuum step lies 0.26 ± 0.05 V from that of the stack with no layer, for an unknown cause. So the zero of these shifts is unsure by about that much, and those from the blank were mostly more negative than the measured ones.", "threshold_shift_of_all_cells_V": {"mean": -0.331, "standard_error": 0.055, "cells": 119, "mean_from_the_stack_with_no_layer": -0.073}, "r2SCAN": {"vacuum_step_hafnia_less_silica_eV": -0.207, "slab_gap_eV": 0.684, "highest_filled_state_shares": {"Si": 0.0, "O": 0.95, "Hf": 0.04, "Sn": 0.0, "Ce": 0.0}, "lowest_empty_state_shares": {"Si": 0.0, "O": 0.03, "Hf": 0.0, "Sn": 0.0, "Ce": 0.96}, "threshold_shift_V": -1.409, "largest_force_left_eV_per_angstrom": 0.249, "dopants": {"Ce": {"effective_coordination_number": 4.05, "oxygen_bond_angstrom": 2.183, "share_of_its_oxygens_on_Si": 0.44, "share_of_its_oxygens_on_Hf": 0.5}, "Sn": {"effective_coordination_number": 5.21, "oxygen_bond_angstrom": 2.035, "share_of_its_oxygens_on_Si": 0.24, "share_of_its_oxygens_on_Hf": 0.67}}, "Si_O_Si_bridges": 41, "oxygens_on_one_Si": 14, "O_O_bonds": 0}, "structure_from_the_learned_potentials": {"cell_angstrom": [10.5, 10.5, 29.0], "elements": "Si O Si O O O O O O Si O O O O Si Si O Si O Si O O O O Si O Si Si O O Si O O Si Si Si O O O Si O Si O O O Si Si Si Si O O O O O O O O O O O Si Si O O Si O O Si O O O O Hf O O O O O O O O O O O Hf Hf Hf O Hf O O O O O Hf Hf O O Hf O Hf O O O Hf O O O O Hf Hf O O Hf O O O O Hf Hf O O Hf Hf O O Hf O O Hf O O O Hf Hf O O O Hf O Hf O Hf O O O O Sn O O Sn O O Sn O Ce O O O O O O Sn Ce O Ce O Ce", "tags": "111010101100101011100001100001100000100110101101111001101110001000011100111121222112111212221112212122221211222122212111211211122111122112212222111111111111111111111111", "positions_angstrom": [[8.114, 8.46, 15.844], [1.584, 3.084, 10.106], [8.456, 8.305, 12.778], [9.895, 1.526, 5.957], [5.387, 4.784, 14.356], [2.95, 8.216, 5.235], [8.683, 8.584, 14.335], [3.954, 6.67, 8.659], [3.93, 8.323, 19.926], [8.459, 3.195, 11.848], [7.539, 0.433, 5.188], [5.524, 9.154, 5.16], [1.308, 0.972, 12.889], [8.316, 4.594, 7.6], [8.14, 0.248, 11.406], [4.426, 3.384, 8.483], [3.037, 4.157, 11.716], [6.916, 5.358, 8.209], [9.713, 2.773, 12.791], [0.412, 2.685, 6.5], [1.203, 8.597, 7.146], [1.874, 0.763, 8.124], [1.94, 2.366, 6.083], [6.255, 6.711, 7.48], [10.294, 1.354, 13.327], [10.326, 4.081, 5.935], [7.068, 9.426, 5.63], [8.041, 10.284, 8.229], [0.317, 2.795, 8.129], [5.745, 8.344, 9.574], [1.751, 4.539, 10.769], [9.375, 7.399, 7.18], [2.1, 6.208, 6.729], [9.219, 7.242, 5.563], [4.06, 9.236, 5.889], [2.875, 1.327, 6.934], [0.795, 5.395, 11.753], [3.12, 4.274, 8.154], [8.546, 5.795, 5.238], [6.071, 3.523, 13.574], [4.192, 9.778, 16.444], [1.636, 7.568, 5.956], [9.41, 0.256, 12.458], [5.764, 4.244, 8.129], [6.54, 2.357, 14.599], [3.918, 2.775, 11.438], [8.265, 1.59, 6.065], [5.132, 7.71, 8.22], [1.858, 0.425, 11.47], [4.641, 3.019, 10.018], [7.986, 10.277, 9.837], [0.289, 7.352, 5.03], [3.415, 0.221, 5.89], [7.169, 5.894, 9.75], [2.125, 9.355, 11.333], [9.588, 9.929, 7.894], [2.976, 8.769, 13.851], [3.214, 1.322, 11.288], [7.702, 1.809, 11.356], [7.849, 1.303, 7.644], [10.303, 8.498, 7.943], [2.657, 5.803, 8.204], [1.695, 5.695, 9.531], [7.112, 9.356, 7.262], [8.732, 4.411, 6.056], [4.313, 8.902, 7.44], [8.168, 8.371, 5.028], [1.098, 1.833, 9.164], [0.693, 0.799, 10.332], [10.326, 7.842, 9.416], [4.19, 2.051, 7.58], [7.878, 3.098, 5.564], [0.525, 9.484, 17.827], [9.33, 3.174, 18.262], [9.291, 8.572, 17.039], [1.98, 0.672, 18.072], [0.589, 4.086, 23.971], [0.587, 2.945, 19.954], [4.09, 4.086, 23.971], [0.59, 9.335, 23.971], [9.342, 1.677, 21.961], [7.337, 7.065, 15.885], [9.401, 5.669, 18.339], [7.59, 9.334, 23.97], [7.749, 9.911, 18.236], [4.104, 4.686, 18.721], [9.354, 6.958, 19.861], [4.092, 9.334, 23.971], [5.846, 7.454, 19.811], [5.841, 9.652, 22.151], [5.839, 1.679, 21.962], [9.342, 9.651, 22.15], [7.612, 0.406, 20.294], [7.592, 6.963, 12.236], [9.36, 1.767, 19.795], [2.34, 8.184, 23.542], [4.087, 6.894, 23.909], [7.534, 5.782, 20.248], [9.341, 2.935, 23.544], [7.081, 4.263, 16.774], [4.091, 5.519, 22.441], [7.593, 4.085, 23.972], [7.593, 6.893, 23.912], [4.092, 1.645, 23.918], [6.016, 1.735, 19.796], [2.34, 4.404, 22.153], [4.003, 0.577, 20.304], [1.33, 9.804, 16.013], [9.342, 4.399, 22.149], [5.841, 2.934, 23.544], [9.342, 8.184, 23.542], [5.826, 9.292, 18.738], [0.591, 6.893, 23.915], [4.092, 0.272, 22.445], [2.335, 6.93, 21.957], [4.077, 5.88, 20.339], [0.592, 1.644, 23.917], [7.126, 1.378, 18.04], [2.998, 8.432, 15.784], [1.568, 1.53, 16.073], [2.342, 1.682, 21.963], [5.638, 6.256, 18.236], [0.521, 4.351, 18.527], [2.341, 2.936, 23.546], [4.392, 4.196, 16.743], [0.635, 5.737, 20.31], [2.268, 7.123, 19.723], [5.842, 4.402, 22.153], [5.842, 6.928, 21.959], [3.939, 9.872, 18.457], [3.147, 3.235, 19.491], [2.412, 8.418, 17.929], [3.085, 2.345, 15.188], [7.592, 0.269, 22.444], [0.59, 5.521, 22.441], [7.73, 2.951, 20.234], [2.265, 5.676, 18.255], [7.591, 1.643, 23.913], [0.592, 0.272, 22.444], [5.77, 3.575, 18.984], [7.593, 5.519, 22.442], [9.344, 6.927, 21.959], [5.841, 8.184, 23.541], [2.342, 9.656, 22.154], [4.643, 1.333, 18.107], [4.986, 2.792, 12.618], [1.287, 3.42, 16.854], [5.892, 5.784, 16.166], [9.889, 7.881, 12.143], [1.954, 6.259, 14.429], [6.009, 7.07, 11.047], [10.428, 1.451, 14.926], [0.609, 0.419, 20.388], [7.703, 4.35, 18.697], [9.601, 0.336, 18.31], [5.682, 2.11, 16.49], [9.043, 4.152, 10.693], [4.133, 6.729, 15.881], [7.224, 9.733, 16.3], [7.427, 9.439, 12.109], [4.269, 6.876, 11.823], [0.436, 8.181, 19.454], [2.167, 1.628, 19.923], [2.853, 4.671, 15.275], [7.852, 8.232, 19.517], [9.543, 6.254, 10.645], [7.329, 4.025, 12.677], [2.267, 7.541, 12.446]]}, "structure_after_r2SCAN": {"cell_angstrom": [10.5, 10.5, 29.0], "elements": "Si O Si O O O O O O Si O O O O Si Si O Si O Si O O O O Si O Si Si O O Si O O Si Si Si O O O Si O Si O O O Si Si Si Si O O O O O O O O O O O Si Si O O Si O O Si O O O O Hf O O O O O O O O O O O Hf Hf Hf O Hf O O O O O Hf Hf O O Hf O Hf O O O Hf O O O O Hf Hf O O Hf O O O O Hf Hf O O Hf Hf O O Hf O O Hf O O O Hf Hf O O O Hf O Hf O Hf O O O O Sn O O Sn O O Sn O Ce O O O O O O Sn Ce O Ce O Ce", "tags": "111010101100101011100001100001100000100110101101111001101110001000011100111121222112111212221112212122221211222122212111211211122111122112212222111111111111111111111111", "positions_angstrom": [[7.744, 7.774, 15.925], [1.39, 3.065, 10.169], [8.239, 8.102, 12.844], [9.895, 1.526, 5.957], [5.08, 4.345, 14.563], [2.95, 8.216, 5.235], [8.283, 8.148, 14.429], [3.954, 6.67, 8.659], [3.437, 7.72, 20.091], [8.3, 3.064, 12.115], [7.539, 0.433, 5.188], [5.524, 9.154, 5.16], [1.285, 1.076, 12.82], [8.316, 4.594, 7.6], [8.121, 0.131, 11.425], [4.426, 3.384, 8.483], [3.056, 4.096, 11.603], [6.905, 5.356, 8.18], [9.606, 2.631, 12.979], [0.412, 2.685, 6.5], [1.203, 8.597, 7.146], [1.874, 0.763, 8.124], [1.94, 2.366, 6.083], [6.245, 6.708, 7.446], [10.249, 1.186, 13.328], [10.326, 4.081, 5.935], [7.068, 9.426, 5.63], [8.041, 10.284, 8.229], [0.317, 2.795, 8.129], [5.737, 8.304, 9.578], [1.736, 4.518, 10.752], [9.375, 7.399, 7.18], [2.1, 6.208, 6.729], [9.219, 7.242, 5.563], [4.06, 9.236, 5.889], [2.875, 1.327, 6.934], [0.797, 5.378, 11.753], [3.12, 4.274, 8.154], [8.546, 5.795, 5.238], [5.812, 3.134, 13.793], [3.79, 9.236, 16.661], [1.636, 7.568, 5.956], [9.468, 0.106, 12.358], [5.764, 4.244, 8.129], [6.104, 1.862, 14.752], [3.886, 2.68, 11.379], [8.265, 1.59, 6.065], [5.133, 7.709, 8.204], [1.784, 0.401, 11.44], [4.68, 2.973, 10.002], [7.953, 10.231, 9.838], [0.289, 7.352, 5.03], [3.415, 0.221, 5.89], [7.13, 5.87, 9.723], [2.027, 9.316, 11.469], [9.588, 9.929, 7.894], [2.821, 8.454, 14.015], [3.129, 1.267, 11.096], [7.65, 1.682, 11.472], [7.849, 1.303, 7.644], [10.303, 8.498, 7.943], [2.657, 5.803, 8.204], [1.685, 5.675, 9.52], [7.112, 9.356, 7.262], [8.732, 4.411, 6.056], [4.313, 8.902, 7.44], [8.168, 8.371, 5.028], [1.056, 1.804, 9.17], [0.637, 0.708, 10.273], [10.306, 7.825, 9.423], [4.19, 2.051, 7.58], [7.878, 3.098, 5.564], [0.053, 8.856, 17.941], [8.982, 2.464, 18.42], [8.95, 7.893, 17.057], [1.479, 0.082, 18.256], [0.118, 3.444, 24.122], [0.048, 2.308, 20.297], [3.619, 3.444, 24.122], [0.119, 8.693, 24.123], [8.871, 1.035, 22.113], [7.054, 6.328, 15.868], [8.977, 4.957, 18.543], [7.119, 8.692, 24.122], [7.235, 9.279, 18.343], [3.663, 4.056, 18.893], [8.886, 6.301, 20.004], [3.62, 8.692, 24.122], [5.368, 6.872, 19.993], [5.37, 9.01, 22.303], [5.368, 1.037, 22.113], [8.87, 9.009, 22.302], [7.183, -0.246, 20.438], [7.398, 6.819, 12.186], [8.92, 1.058, 19.96], [1.868, 7.542, 23.693], [3.616, 6.252, 24.06], [7.076, 5.128, 20.398], [8.87, 2.293, 23.695], [6.543, 3.637, 17.064], [3.62, 4.877, 22.592], [7.121, 3.443, 24.123], [7.122, 6.251, 24.063], [3.621, 1.003, 24.069], [5.549, 1.037, 19.917], [1.869, 3.762, 22.304], [3.504, 0.034, 20.459], [0.919, 9.274, 16.146], [8.87, 3.757, 22.3], [5.37, 2.292, 23.696], [8.87, 7.542, 23.694], [5.341, 8.798, 19.041], [0.119, 6.251, 24.066], [3.621, -0.37, 22.597], [1.864, 6.288, 22.109], [3.548, 5.25, 20.482], [0.12, 1.002, 24.068], [6.556, 0.698, 18.112], [2.546, 7.91, 15.934], [1.222, 0.976, 16.3], [1.871, 1.04, 22.114], [5.133, 5.718, 18.403], [0.167, 3.641, 18.788], [1.869, 2.294, 23.697], [3.919, 3.711, 16.9], [0.229, 5.1, 20.433], [1.804, 6.511, 19.835], [5.371, 3.76, 22.304], [5.37, 6.286, 22.111], [3.447, 9.301, 18.627], [2.227, 2.764, 19.282], [1.962, 7.838, 18.054], [2.89, 1.566, 15.608], [7.121, -0.373, 22.595], [0.119, 4.879, 22.593], [7.281, 2.262, 20.326], [1.824, 5.133, 18.257], [7.119, 1.001, 24.065], [0.121, -0.37, 22.596], [5.172, 2.93, 19.378], [7.122, 4.877, 22.593], [8.873, 6.285, 22.111], [5.369, 7.542, 23.692], [1.87, 9.014, 22.305], [4.09, 0.798, 18.294], [4.842, 2.545, 12.625], [0.832, 2.956, 16.882], [5.502, 5.224, 16.368], [9.703, 7.715, 12.232], [1.489, 6.175, 14.952], [5.851, 6.954, 10.988], [10.29, 0.975, 14.9], [0.157, -0.235, 20.524], [7.316, 3.657, 18.876], [9.096, -0.355, 18.445], [5.017, 1.429, 16.523], [8.809, 4.173, 11.043], [3.763, 6.244, 16.087], [6.72, 8.911, 16.447], [7.389, 9.35, 12.157], [4.114, 6.771, 11.752], [-0.042, 7.524, 19.55], [1.681, 1.052, 20.095], [2.226, 4.468, 15.8], [7.38, 7.553, 19.56], [9.454, 6.196, 10.671], [7.153, 3.702, 13.054], [2.144, 7.458, 12.497]]}, "run_times": ["melt and quench of 2 cells with the learned potential PET-MAD, 64 runs (168 atoms): 2,200 to 5,643 s each on 4 vCPUs (AMD EPYC, Intel Xeon).", "r²SCAN relaxation, 127 runs (168 atoms): 482 to 7,716 s each on 16 vCPUs (AMD EPYC, Intel Xeon).", "HSE06 single point, 4 runs (168 atoms): 494 to 1,278 s each on 16 vCPUs (AMD EPYC, Intel Xeon)."]}